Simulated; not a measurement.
{"formula": "Cu2HgO4", "space_group": "I4_1/a", "property": "infrared spectrum", "method": {"name": "r²SCAN, from the harmonic vibrations at Γ and the Born charges", "program": "dft", "known_error": "In our tests of r²SCAN on 200 measured infrared and Raman lines of 41 crystals, half of the frequencies were within 1.6% and nine in ten within 7%, soft ones worst, but no intensity was compared with a measurement."}, "notes": ["By symmetry, the optical modes are 3Ag + 4Bg + 4Eg, seen in Raman spectra alone; 6Au + 6Eu, seen in infrared spectra alone; and 6Bu, seen in neither.", "Only a few kinds of bond are examined in naming a mode's motion, so it may also stretch others.", "The lines are at their harmonic, transverse frequencies. Stability away from Γ wasn't calculated. Intensities are areas, averaged over directions and for a mole of the formula as it's written. A relative one has the largest as 100, and is null where symmetry forbids the line. Brackets give the direction of the field that is absorbed. Only the main shares of the kinetic energy are given.", "The values leave out spin–orbit coupling."], "caution": "The crystal's structure or ground state is in some doubt; see the notes after the results.", "values": {"infrared_active_lines": 12, "strongest_line_cm-1": 656, "its_intensity_km_per_mol": 884, "total_intensity_km_per_mol": 2281, "highest_polar_longitudinal_frequency_cm-1": 686, "lines": [{"frequency_cm-1": 91, "symmetry": "Eg", "relative_intensity": null, "raman_active": true, "kinetic_energy": "Hg 100%"}, {"frequency_cm-1": 99, "symmetry": "Bg", "relative_intensity": null, "raman_active": true, "kinetic_energy": "Hg 100%"}, {"frequency_cm-1": 109, "symmetry": "Au (∥ c)", "relative_intensity": 6, "raman_active": false, "kinetic_energy": "Hg 44%, Cu 41%"}, {"frequency_cm-1": 116, "symmetry": "Eu (⊥ c)", "relative_intensity": 15, "raman_active": false, "kinetic_energy": "Hg 47%, Cu 40%"}, {"frequency_cm-1": 165, "symmetry": "Bu", "relative_intensity": null, "raman_active": false, "kinetic_energy": "Cu 78%, O 22%"}, {"frequency_cm-1": 169, "symmetry": "Au (∥ c)", "relative_intensity": 0, "raman_active": false, "kinetic_energy": "Cu 50%, O 48%"}, {"frequency_cm-1": 189, "symmetry": "Ag", "relative_intensity": null, "raman_active": true, "kinetic_energy": "O 100%"}, {"frequency_cm-1": 190, "symmetry": "Au (∥ c)", "relative_intensity": 0, "raman_active": false, "kinetic_energy": "Cu 93%"}, {"frequency_cm-1": 198, "symmetry": "Eu (⊥ c)", "relative_intensity": 3, "raman_active": false, "kinetic_energy": "Cu 85%, O 15%"}, {"frequency_cm-1": 200, "symmetry": "Bu", "relative_intensity": null, "raman_active": false, "kinetic_energy": "Cu 76%, O 24%"}, {"frequency_cm-1": 244, "symmetry": "Eg", "relative_intensity": null, "raman_active": true, "kinetic_energy": "O 100%"}, {"frequency_cm-1": 252, "symmetry": "Bg", "relative_intensity": null, "raman_active": true, "kinetic_energy": "O 100%"}, {"frequency_cm-1": 273, "symmetry": "Eu (⊥ c)", "relative_intensity": 7, "raman_active": false, "kinetic_energy": "Cu 67%, O 31%"}, {"frequency_cm-1": 328, "symmetry": "Eu (⊥ c)", "relative_intensity": 9, "raman_active": false, "kinetic_energy": "O 79%, Cu 21%"}, {"frequency_cm-1": 353, "symmetry": "Bu", "relative_intensity": null, "raman_active": false, "kinetic_energy": "O 77%, Cu 23%"}, {"frequency_cm-1": 374, "symmetry": "Bu", "relative_intensity": null, "raman_active": false, "kinetic_energy": "Cu 89%"}, {"frequency_cm-1": 381, "symmetry": "Au (∥ c)", "relative_intensity": 3, "raman_active": false, "kinetic_energy": "O 75%, Cu 24%"}, {"frequency_cm-1": 461, "symmetry": "Eg", "relative_intensity": null, "raman_active": true, "kinetic_energy": "O 100%"}, {"frequency_cm-1": 471, "symmetry": "Bg", "relative_intensity": null, "raman_active": true, "kinetic_energy": "O 100%"}, {"frequency_cm-1": 499, "symmetry": "Ag", "relative_intensity": null, "raman_active": true, "kinetic_energy": "O 100%"}, {"frequency_cm-1": 542, "symmetry": "Bu", "relative_intensity": null, "raman_active": false, "kinetic_energy": "O 80%, Cu 20%", "motion": "stretches Cu–O"}, {"frequency_cm-1": 561, "symmetry": "Eu (⊥ c)", "relative_intensity": 58, "raman_active": false, "kinetic_energy": "O 68%, Cu 32%", "motion": "stretches Cu–O"}, {"frequency_cm-1": 575, "symmetry": "Ag", "relative_intensity": null, "raman_active": true, "kinetic_energy": "O 100%", "motion": "stretches Cu–O"}, {"frequency_cm-1": 590, "symmetry": "Au (∥ c)", "relative_intensity": 0, "raman_active": false, "kinetic_energy": "O 65%, Cu 35%", "motion": "stretches Cu–O"}, {"frequency_cm-1": 607, "symmetry": "Eg", "relative_intensity": null, "raman_active": true, "kinetic_energy": "O 100%", "motion": "stretches Cu–O"}, {"frequency_cm-1": 651, "symmetry": "Bg", "relative_intensity": null, "raman_active": true, "kinetic_energy": "O 100%", "motion": "stretches Cu–O"}, {"frequency_cm-1": 656, "symmetry": "Au (∥ c)", "relative_intensity": 100, "raman_active": false, "kinetic_energy": "O 76%, Cu 24%", "motion": "stretches Cu–O"}, {"frequency_cm-1": 666, "symmetry": "Eu (⊥ c)", "relative_intensity": 57, "raman_active": false, "kinetic_energy": "O 78%, Cu 22%", "motion": "stretches Cu–O"}, {"frequency_cm-1": 692, "symmetry": "Bu", "relative_intensity": null, "raman_active": false, "kinetic_energy": "O 85%, Cu 15%", "motion": "stretches Cu–O"}]}, "structure": {"origin_choice": 2, "cell": {"a": 5.762, "c": 9.348}, "sites": [["Cu", "8c", 0, 0, 0], ["Hg", "4b", 0, 0.25, 0.625], ["O", "16f", 0.1367, 0.0211, 0.824]], "relaxed_in": "r²SCAN", "starting_structure": "a calculated one, made by putting other elements into a structure from the Materials Project or the Crystallography Open Database and relaxing it with the learned potential PET-OMat"}, "ground_state": {"method": "r²SCAN", "program": "dft", "energy_above_hull_meV_per_atom": 0, "magnetic_order": "none"}, "notes_on_the_results": {"notes": ["The Born charges, as means over directions and each element's atoms, are 1.50 for Cu, 2.83 for Hg and −1.46 for O. A line's dipole needn't follow from the mean Born charges, since their principal values run from 0.47 to 2.62 for Cu and from −2.37 to −0.88 for O.", "The remaining notes are on the crystal's structure and ground state.", "Learned potentials relaxed some other structures of this formula and put them higher, and DFT didn't calculate them, so one may still be lower.", "In r²SCAN, a gap as narrow as this crystal's is often half the real one, or less."]}, "run_times": {"this_property": ["r²SCAN DFPT Γ-point phonons, permittivity and Born charges with their ground state (14 atoms, 245 k-points, further k-points of its own for the field's response): 63 s on 16 vCPUs (AMD EPYC)."]}}